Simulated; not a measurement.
{"formula": "CaGa2O4", "space_group": "P2_1/c", "property": "point defect", "of": {"defect": "N on O's site", "site": ["O", "4e", 0.1362, 0.7426, 0.0702]}, "method": {"name": "r²SCAN supercell at one k-point, searched from several starting structures in PBEsol, relaxed in VASP, given its energies by single points in our DFT code, corrected for its size, and set against HSE06's band edges", "program": "VASP 6.6.1 for the supercells' structures, with our DFT code for their energies, our DFT code for the band edges and the permittivity, and pydefect 0.10.1 for the correction", "known_error": "Twenty-four acceptors' levels were 0.26 eV from measured ones on average, and mostly too deep; formation energies were 0.5 eV off for Schottky and Frenkel pairs, nearly all in halides, and a like calculation of neutral oxygen vacancies was 0.8 eV off. All those tests but the oxygen vacancies' had VASP's energies for the supercells, and not our DFT code's. The cells weren't relaxed again in our DFT code, which would usually change the energies only slightly. A capture's relaxation and emission peak are more sensitive to that."}, "notes": ["The remaining notes are on the crystal's structure and ground state.", "The gap in r²SCAN is typically 20 to 30% too narrow, by our tests."], "caution": "Some of these results are doubtful; see the notes after them.", "structure": {"cell": {"a": 7.967, "b": 8.807, "c": 10.588, "beta": 94.86}, "sites": [["Ca", "4e", -0.0009, 0.2127, 0.1297], ["Ca", "4e", 0.4615, 0.236, 0.1468], ["Ga", "4e", 0.1749, 0.554, 0.1392], ["Ga", "4e", 0.2356, 0.059, 0.3698], ["Ga", "4e", 0.2898, 0.6096, 0.6177], ["Ga", "4e", 0.3011, 0.0951, 0.8907], ["O", "4e", 0.029, 0.5285, 0.825], ["O", "4e", 0.1362, 0.7426, 0.0702], ["O", "4e", 0.2085, 0.0703, 0.044], ["O", "4e", 0.2317, 0.2454, 0.2856], ["O", "4e", 0.2753, 0.0848, 0.5411], ["O", "4e", 0.2752, 0.587, 0.303], ["O", "4e", 0.3723, 0.5633, 0.7819], ["O", "4e", 0.4871, 0.6639, 0.5525]], "relaxed_in": "r²SCAN", "starting_structure": "a measured one from the Crystallography Open Database"}, "values": {"host_band_gap_eV": 4.88, "stable_charges": null, "transition_levels": [{"charges": "+3/+2", "above_valence_band_eV": null, "below_conduction_band_eV": null}, {"charges": "+2/+1", "above_valence_band_eV": null, "below_conduction_band_eV": null}, {"charges": "+1/0", "above_valence_band_eV": null, "below_conduction_band_eV": null}, {"charges": "0/-1", "above_valence_band_eV": 2.93, "below_conduction_band_eV": 1.95}], "formation_energy_with_fermi_level_at_valence_band_top_eV": {"+3": null, "+2": -0.45, "+1": null, "0": 2.5, "-1": 5.43}, "formation_energy_with_fermi_level_in_mid_gap_eV": 2.5, "growth_for_these_energies": {"favours_the_defect": "most", "chemical_potentials_from_elements_at_0_K_eV": {"N": -1.03, "O": -3.31}, "in_equilibrium_with": ["N₂ gas at 1000 K and 1 bar", "solid CaGa₄O₇ from the Materials Project", "solid Ca₃Ga₄O₉ from the Materials Project", "solid GaN from the Materials Project"]}, "unpaired_electrons": {"+3": null, "+2": 1, "+1": 0, "0": 1, "-1": 0}, "capture_of_a_carrier": {"charge_before": -1, "captures": "hole", "zero_phonon_line_eV": 2.93, "relaxation_energy_eV": 1.13, "mean_phonon_energy_meV": 52, "huang_rhys_factor": 21.6, "classical_barrier_to_nonradiative_capture_eV": 0.72, "emission_peak_if_radiative_eV": 1.8, "emission_width_at_300_K_eV": 0.65}}, "ground_state": {"method": "r²SCAN", "program": "our DFT code", "energy_above_hull_meV_per_atom": 1, "magnetic_order": "none"}, "notes_on_the_results": {"notes": ["Charges from +3 to −1 were calculated, in a supercell of 112 atoms whose images lie 11.9 Å apart. There, at one mean-value k-point, away from Γ, VASP relaxed 20 defect structures with PBEsol, and then, with r²SCAN, the best at each charge that the defect held. A relaxation stops, often at its first step in the second functional, once it is predicted to gain under 4 meV more in the first or 8 meV in the second, and that gain is counted. One that runs out of steps may have up to 50 meV left. The size correction (after Kumagai and Oba) uses a static permittivity of 9.2 to 11.5 by axis. Of three sites it is on the one that is lowest at a charge of −1, by 0.01 and 0.03 eV in PBEsol. Its other charges were started only there, and on another site its levels may differ. Of the eight sites that O has, only three were calculated.", "Aligned by the mean electrostatic potential, HSE06's valence-band top lies 0.77 eV below r²SCAN's, and its conduction-band bottom 0.35 eV above r²SCAN's, whose gap is 3.76 eV with the supercell's settings. Unless it is said below, a deep level stays put while those edges move, so its depth changes by that edge's shift.", "The formation energies and levels are from single points in our DFT code with r²SCAN, at the same k-point, on the structures that VASP relaxed: the perfect cell's and the defect's at charges of +3, +2, +1, 0 and −1. The elements' energies are our DFT code's too, as the chemical potentials are. The structures, the spins, the orbitals that decide which states count and the relaxation that follows a capture are VASP's. So are r²SCAN's own gap and band edges above, and the energy by which the perfect crystal traps a carrier, which therefore compares only roughly with the energies here.", "At a charge of −1, it has 2 Ga at 1.82 Å and 1 Ca at 2.30 Å, where O had 2 Ga at 1.83 Å and 1 Ca at 2.33 Å. At a charge of 0, with one unpaired electron and 84% of the atoms' spin on one N, it has 2 Ga at 1.88 Å and 1 Ca at 2.41 Å, where O had 2 Ga at 1.83 Å and 1 Ca at 2.33 Å. At a charge of +2, with one unpaired electron and 89% of the atoms' spin on one N and one O, it has 1 O at 1.35 Å and 2 Ga at 1.93 to 2.00 Å, where O had 2 Ga at 1.83 Å and 1 Ca at 2.33 Å (of which 1 Ca is now 3.97 Å away), and lies 1.5 Å off the site, and one O atom has moved 0.9 Å towards the defect's site. At a charge of +3, with two unpaired electrons and 87% of the atoms' spin on one N and one O, it has 1 O at 1.26 Å, where O had 2 Ga at 1.83 Å and 1 Ca at 2.33 Å (of which 1 Ca is now 2.82 Å away and 2 Ga are now 2.11 to 2.65 Å away), and lies 0.6 Å off the site, and one O atom has moved 1.6 Å towards the defect's site.", "These energies put the crystal 1 meV per atom above its competing phases of other formulas, which is within the functional's error, so it is taken as level with them, which narrows the chemical potentials' range or fixes them.", "At a charge of −1 the defect can capture a hole from the valence-band top, which frees 2.93 eV. The atoms then move, by 3.0 amu^½ Å in mass-weighted distance, and give 1.13 eV to phonons, so the emission peaks at 1.80 eV. Of that relaxation, 0.37 eV is the correction for the cell's size, mostly for the ions' polarisation beyond it. The motion and its forces are only those within the cell. By the forces that set off that motion, the phonons' mean energy is 52 meV, and so the Huang–Rhys factor is 22. That makes the band 0.57 eV wide at half its height in the cold, and 0.65 eV at 300 K. The two states' parabolas cross 0.72 eV up, which is the classical barrier to capture without light. Any error in HSE06's gap passes into these energies. Stiff modes rule the phonons' mean energy, so the Huang–Rhys factor is a lower bound. The hole is taken from its band's edge, though by this method it first traps itself in this crystal, by 1.22 eV, which would lower the zero-phonon line by as much. In our tests in GaN, this method's emission peaks were 0.15 to 0.9 eV too low.", "The closed shell at a charge of +1 came out unstable beside a stable open one, from whose structure it wasn't started. So a lower form or spin of it may have been missed, and its energy and levels aren't settled.", "These numbers aren't settled, and are only for information. With the Fermi level at the valence-band top, the formation energy came out at 1.48 eV at a charge of +1. Counted from the valence-band top, the runs put the level (+2/0) at 1.47 eV.", "N₂ and O₂ are taken as no richer than at 1000 K and 1 bar, and all else is at 0 K. With the Fermi level near enough to the valence-band top its energy is below zero, so it would form until it had pushed the Fermi level back.", "By this method, the last hole at a charge of +3 is bound hardly more deeply, if at all, than one that traps itself in the perfect crystal, which gains 1.22 eV with its self-interaction avoided. So it may belong or pass to the host, and that charge may not be stable. Its structure at a charge of +1 isn't described here, and may differ by bonds that are broken or made. Each charge's spin was chosen at a k-point that splits degenerate levels, and in PBEsol unless another came close there, so a higher one may be the true one. Only the nearest neighbours are listed, so longer bonds may be left out. HSE06 often makes so wide a gap too narrow, by a few tenths of an eV or, in the widest, by over 2 eV, so levels may lie further from one edge or both than is given, and one just inside the true gap may be missed. The edges' error also passes into the formation energies of charged states, and of those with a shallow or localised carrier.", "Another form of this crystal is 3 meV per atom lower, so this one may be unstable to a distortion that this supercell can't hold.", "With two or more holes, this defect may have a lower structure than the search found, since the atoms around it can then bond or move in more ways than were tried. So the values that this is likeliest to change aren't given, and the others are for the structures that were found."]}, "run_times": {"this_property": ["Our DFT code, r²SCAN single point (56 atoms, 18 k-points): 14 s on 16 vCPUs (AMD EPYC).", "Our DFT code, r²SCAN single point, 6 runs (112 atoms, 1 k-point): from 74 s (charged cell) to 4.0 min (spin-polarised, charged cell) on 4 vCPUs (Intel Xeon), summing to 14 min.", "Our DFT code, HSE06 single point (56 atoms, 8 k-points): 2.6 min on 32 vCPUs (AMD EPYC).", "Our DFT code, r²SCAN single point with band energies (56 atoms, 36 k-points, bands at 4 k-points): 22 s on 16 vCPUs (AMD EPYC).", "Our DFT code, r²SCAN DFPT Γ-point phonons, permittivity and Born charges with their ground state (56 atoms, 18 k-points, further k-points of its own for the field's response): 12 min on 16 vCPUs (AMD EPYC).", "pydefect, finite-size charge corrections, 23 runs: 2 to 3 s each on 4 vCPUs (AMD EPYC), summing to 56 s.", "Its runs, timed or not, include those on the perfect crystal, and any on an element, but not those behind its hull of competing phases."]}}